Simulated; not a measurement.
{"formula": "YPtGa", "space_group": "Pnma", "property": "phonon spectrum", "method": {"name": "harmonic phonons by finite displacements in r²SCAN", "program": "The DFT code for the forces and phonopy 4.13 for the interpolation, with our own scripts for the force constants and sums", "known_error": "In our tests on crystals that r²SCAN makes metals without moments, the entropy at 298 K was typically 2% from the measured one and at worst 13% too low (13 crystals), the highest optical frequency at Γ, without any longitudinal shift, typically 4% and at worst 14% (14), and the zone's boundary wasn't tested."}, "notes": ["The force constants are from frozen waves at 10 distinct wavevectors, on a superlattice that is at least 15 Å across.", "The electrons are smeared by 0.15 eV, which weakens any anomaly that comes from the Fermi surface.", "The sums over the modes are given whether or not the crystal survives to each temperature, and leave out anharmonicity, thermal expansion and the electrons' part.", "The k-points can move a metal's low modes far: in our tests a denser mesh raised one by half in one metal, and made a large imaginary one real in another.", "An instability that the Fermi surface causes between the calculated wavevectors could be missed, as could a weak one to a uniform strain.", "The Debye temperature is that of a Debye spectrum with the same mean frequency, and can lie far from the usual one, which rests on the sound waves.", "The dispersion's lines are in the reciprocal axes of the conventional cell, and run from Γ up to the wave that doubles the primitive cell. A point with * is interpolated, which is least sure for the lowest branches, and can make a real mode imaginary.", "Wavevectors q are in the reciprocal axes of the conventional cell.", "The values leave out spin–orbit coupling."], "caution": "The crystal's structure or ground state is in some doubt; see the notes after the results.", "structure": {"cell": {"a": 6.942, "b": 4.419, "c": 7.605}, "sites": [["Y", "4c", 0.0126, 0.25, 0.2008], ["Pt", "4c", 0.281, 0.25, 0.9052], ["Ga", "4c", 0.1761, 0.25, 0.5777]], "relaxed_in": "r²SCAN", "starting_structure": "a calculated one from the Materials Project"}, "values": {"has_imaginary_modes": false, "highest_frequency_cm-1": 215, "optical_frequencies_at_gamma_cm-1": [54, 68, 75, 76, 76, 82, 95, 98, 103, 105, 107, 111, 112, 118, 122, 122, 128, 131, 131, 133, 143, 155, 166, 176, 179, 191, 194, 194, 195, 196, 198, 211, 212], "frequencies_at_zone_boundary_cm-1": {"q = (0, 0, 1/2)": [32, 32, 50, 50, 78, 78, 82, 82, 86, 86, 87, 87, 96, 96, 106, 106, 114, 114, 134, 134, 137, 137, 140, 140, 161, 161, 166, 166, 193, 193, 195, 195, 204, 204, 206, 206], "q = (1/2, 0, 0)": [36, 36, 42, 42, 75, 75, 79, 79, 81, 81, 94, 94, 108, 108, 121, 121, 123, 123, 127, 127, 129, 129, 131, 131, 159, 159, 172, 172, 193, 193, 193, 193, 203, 203, 204, 204], "q = (0, 1/2, 0)": [52, 52, 70, 70, 74, 74, 83, 83, 89, 89, 99, 99, 106, 106, 110, 110, 117, 117, 121, 121, 133, 133, 152, 152, 155, 155, 157, 157, 187, 187, 208, 208, 209, 209, 213, 213], "q = (0, 1/2, 1/2)": [55, 55, 68, 68, 78, 78, 86, 86, 86, 86, 94, 94, 109, 109, 111, 111, 117, 117, 128, 128, 130, 130, 134, 134, 160, 160, 171, 171, 191, 191, 197, 197, 211, 211, 212, 212], "q = (1/2, 0, 1/2)": [56, 56, 61, 61, 66, 66, 67, 67, 82, 82, 96, 96, 103, 103, 116, 116, 117, 117, 135, 135, 138, 138, 146, 146, 149, 149, 161, 161, 196, 196, 197, 197, 199, 199, 200, 200], "q = (1/2, 1/2, 0)": [62, 62, 62, 62, 81, 81, 81, 81, 87, 87, 87, 87, 110, 110, 110, 110, 126, 126, 126, 126, 138, 138, 138, 138, 150, 150, 150, 150, 198, 198, 198, 198, 211, 211, 211, 211], "q = (1/2, 1/2, 1/2)": [64, 64, 64, 64, 81, 81, 81, 81, 94, 94, 94, 94, 115, 115, 115, 115, 118, 118, 118, 118, 132, 132, 132, 132, 164, 164, 164, 164, 197, 197, 197, 197, 206, 206, 206, 206]}, "dispersion_cm-1": {"(ζ, 0, 0)": {"ζ = 0": [0, 0, 0, 54, 68, 75, 76, 76, 82, 95, 98, 103, 105, 107, 111, 112, 118, 122, 122, 128, 131, 131, 133, 143, 155, 166, 176, 179, 191, 194, 194, 195, 196, 198, 211, 212], "ζ = 1/4*": [16, 20, 46, 52, 64, 72, 77, 79, 81, 93, 94, 101, 107, 108, 109, 116, 118, 123, 128, 128, 129, 132, 134, 139, 155, 164, 173, 176, 191, 193, 194, 196, 197, 199, 209, 210], "ζ = 1/2": [36, 36, 42, 42, 75, 75, 79, 79, 81, 81, 94, 94, 108, 108, 121, 121, 123, 123, 127, 127, 129, 129, 131, 131, 159, 159, 172, 172, 193, 193, 193, 193, 203, 203, 204, 204]}, "(0, ζ, 0)": {"ζ = 0": [0, 0, 0, 54, 68, 75, 76, 76, 82, 95, 98, 103, 105, 107, 111, 112, 118, 122, 122, 128, 131, 131, 133, 143, 155, 166, 176, 179, 191, 194, 194, 195, 196, 198, 211, 212], "ζ = 1/4*": [31, 45, 52, 69, 75, 76, 79, 83, 86, 92, 93, 100, 101, 102, 105, 107, 114, 118, 122, 128, 129, 130, 146, 149, 154, 156, 166, 170, 187, 201, 203, 203, 203, 204, 206, 215], "ζ = 1/2": [52, 52, 70, 70, 74, 74, 83, 83, 89, 89, 99, 99, 106, 106, 110, 110, 117, 117, 121, 121, 133, 133, 152, 152, 155, 155, 157, 157, 187, 187, 208, 208, 209, 209, 213, 213]}, "(0, 0, ζ)": {"ζ = 0": [0, 0, 0, 54, 68, 75, 76, 76, 82, 95, 98, 103, 105, 107, 111, 112, 118, 122, 122, 128, 131, 131, 133, 143, 155, 166, 176, 179, 191, 194, 194, 195, 196, 198, 211, 212], "ζ = 1/4*": [15, 26, 44, 49, 69, 73, 76, 80, 81, 92, 95, 100, 101, 103, 105, 110, 113, 122, 128, 129, 134, 135, 137, 144, 155, 163, 169, 176, 193, 193, 194, 194, 199, 200, 209, 211], "ζ = 1/2": [32, 32, 50, 50, 78, 78, 82, 82, 86, 86, 87, 87, 96, 96, 106, 106, 114, 114, 134, 134, 137, 137, 140, 140, 161, 161, 166, 166, 193, 193, 195, 195, 204, 204, 206, 206]}}, "density_of_states": {"bin_width_cm-1": 20, "percent_of_modes": [0, 1, 6, 10, 16, 14, 14, 9, 6, 10, 12]}, "mean_frequency_cm-1": 128, "mean_frequency_by_element_cm-1": {"Y": 134, "Pt": 91, "Ga": 159}, "debye_temperature_of_the_mean_frequency_K": 246, "widest_gap_cm-1": 0, "zero_point_energy_meV_per_atom": 23.8, "vibrational_free_energy_meV_per_atom": {"50 K": 23, "100 K": 18, "200 K": -7, "298 K": -42, "600 K": -196, "1000 K": -460}, "vibrational_entropy_J_per_K_mol_atoms": {"50 K": 5.3, "100 K": 15.4, "200 K": 30.2, "298 K": 39.6, "600 K": 56.7, "1000 K": 69.4}, "isochoric_heat_capacity_J_per_K_mol_atoms": {"50 K": 10.2, "100 K": 18.7, "200 K": 23.1, "298 K": 24.1, "600 K": 24.7, "1000 K": 24.9}, "isochoric_specific_heat_at_298_K_J_per_g_K": 0.204, "mean_on_site_force_constant_N_per_m": {"Y": 103, "Pt": 109, "Ga": 113}, "rms_displacement_along_one_axis_at_298_K_Å": {"Y": 0.086, "Pt": 0.085, "Ga": 0.09}, "rms_displacement_along_one_axis_at_0_K_Å": {"Y": 0.04, "Pt": 0.033, "Ga": 0.043}, "rms_displacement_by_axis_at_298_K_Å": {"Y": {"a": 0.084, "b": 0.089, "c": 0.086}, "Pt": {"a": 0.093, "b": 0.077, "c": 0.084}, "Ga": {"a": 0.105, "b": 0.081, "c": 0.082}}}, "ground_state": {"method": "r²SCAN", "program": "dft", "energy_above_hull_meV_per_atom": 0, "magnetic_order": "none"}, "notes_on_the_results": {"notes": ["The zone's boundary is listed only where a wave doubles the cell. The softest mode there has 61% of its kinetic energy on Pt, 22% on Y and 17% on Ga, and moves the atoms mostly along a. Pt moves furthest.", "The spectrum has no gap wider than 6 cm⁻¹.", "The remaining notes are on the crystal's structure and ground state.", "Learned potentials relaxed some other structures of this formula and put them higher, and DFT didn't calculate them, so one may still be lower."]}, "run_times": {"this_property": ["r²SCAN single point, 69 runs: from 14 s (12 atoms, 512 k-points) to 9.2 min (48 atoms, 128 k-points) on 16 vCPUs, summing to 2.2 h.", "phonopy, phonon spectrum and thermal properties from given force constants (12 atoms): 1 s on 4 vCPUs (AMD EPYC).", "phonopy, phonon density of states from given force constants (12 atoms): 1 s on 4 vCPUs (AMD EPYC).", "phonopy, phonon dispersion from given force constants (12 atoms): 1 s on 4 vCPUs (AMD EPYC).", "Together these used 35 vCPU-hours."]}}